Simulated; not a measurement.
{"series": "dissociative adsorption, as the strain changes (reaction: SiH₂Cl₂(g) → SiH₂Cl* + Cl*; crystal: Ge; face: (001)-2×1; cover of the other sites: none; at whichever two nearby dimer atoms give the lowest path (bare Ge and bare Ge))", "what_changes": "the strain", "about": "These values are gathered from the members' own records, and the series may have further members that aren't given here. A pair of members is compared in the methods that have both. The methods disagree on it if two put it in opposite orders, each by more than any stated margin, and it's otherwise too close to tell if one is within that margin. Signs are counted likewise. A percentage is null where the mean size is within the margin. Agreement between methods doesn't show that they're right.", "quantities": [{"quantity": "the adsorption energy, in eV", "methods_and_checks": ["Plane-wave PAW DFT on slabs in the DFT code, with no zero-point terms. A learned potential proposed the structures, r²SCAN+rVV10 converged them, and any other method is a single point on those. This sort of step missed our check against measurements. Against 3 measured activation energies of hydrides' and HCl's sticking on Si(001) and Ge(001), with zero-point terms added and the lowest of our mechanisms for each, r²SCAN+rVV10 was off by 0.33 eV on average (98% of their mean size), and too low in each. On the same structures the error was 0.26 eV (77%) in HSE06-D3(BJ), 0.21 eV (62%) in rev-vdW-DF2, 0.19 eV (57%) in RPBE. An apparent activation energy of sticking is only a rough measure of the saddle's energy from the gas. RPBE has no dispersion term, so can put a state that dispersion binds, as it does a large adsorbed molecule, far too high. The methods' agreement is therefore also counted without it."], "members": [{"member": "strained by −3.0% in its plane", "r²SCAN+rVV10": -0.47, "HSE06-D3(BJ)": -0.65, "rev-vdW-DF2": -0.37, "RPBE": 0.38}, {"member": "strained by −1.5% in its plane", "r²SCAN+rVV10": -0.43, "HSE06-D3(BJ)": -0.59, "rev-vdW-DF2": -0.38, "RPBE": 0.24}, {"member": "none", "r²SCAN+rVV10": -0.53, "HSE06-D3(BJ)": -0.72, "rev-vdW-DF2": -0.44, "RPBE": 0.39}, {"member": "strained by +1.5% in its plane", "r²SCAN+rVV10": -0.55, "HSE06-D3(BJ)": -0.72, "rev-vdW-DF2": -0.45, "RPBE": 0.37}], "agreement": {"margin": 0.03, "all methods but RPBE": {"on_each_member's_sign": {"agree": 4, "disagree": 0}, "on_each_pair's_order": {"agree": 4, "disagree": 0, "too_close_to_tell": 2}}, "all methods": {"on_each_member's_sign": {"agree": 0, "disagree": 4}, "on_each_pair's_order": {"agree": 0, "disagree": 3, "too_close_to_tell": 3}}, "HSE06-D3(BJ) against r²SCAN+rVV10": {"on_each_member's_sign": {"agree": 4, "disagree": 0}, "on_each_pair's_order": {"agree": 5, "disagree": 0, "too_close_to_tell": 1}, "mean_difference": -0.175, "mean_absolute_difference_as_percent_of_the_mean_size": 35.4, "mean_absolute_difference_in_changes_between_members_as_percent_of_their_mean_size": 23.8}, "rev-vdW-DF2 against r²SCAN+rVV10": {"on_each_member's_sign": {"agree": 4, "disagree": 0}, "on_each_pair's_order": {"agree": 4, "disagree": 0, "too_close_to_tell": 2}, "mean_difference": 0.085, "mean_absolute_difference_as_percent_of_the_mean_size": 17.2, "mean_absolute_difference_in_changes_between_members_as_percent_of_their_mean_size": 38.1}, "RPBE against r²SCAN+rVV10": {"on_each_member's_sign": {"agree": 0, "disagree": 4}, "on_each_pair's_order": {"agree": 0, "disagree": 3, "too_close_to_tell": 3}, "mean_difference": 0.84, "mean_absolute_difference_as_percent_of_the_mean_size": 169.7, "mean_absolute_difference_in_changes_between_members_as_percent_of_their_mean_size": 195.2}}}, {"quantity": "the reaction energy, in eV", "methods_and_checks": ["Plane-wave PAW DFT on slabs in the DFT code, with no zero-point terms. A learned potential proposed the structures, r²SCAN+rVV10 converged them, and any other method is a single point on those. This sort of step missed our check against measurements. Against 3 measured activation energies of hydrides' and HCl's sticking on Si(001) and Ge(001), with zero-point terms added and the lowest of our mechanisms for each, r²SCAN+rVV10 was off by 0.33 eV on average (98% of their mean size), and too low in each. On the same structures the error was 0.26 eV (77%) in HSE06-D3(BJ), 0.21 eV (62%) in rev-vdW-DF2, 0.19 eV (57%) in RPBE. An apparent activation energy of sticking is only a rough measure of the saddle's energy from the gas. RPBE has no dispersion term, so can put a state that dispersion binds, as it does a large adsorbed molecule, far too high. The methods' agreement is therefore also counted without it."], "members": [{"member": "strained by −3.0% in its plane", "r²SCAN+rVV10": -1.52, "HSE06-D3(BJ)": -1.7, "rev-vdW-DF2": -1.22, "RPBE": -0.59}, {"member": "strained by −1.5% in its plane", "r²SCAN+rVV10": -1.21, "HSE06-D3(BJ)": -1.35, "rev-vdW-DF2": -0.98, "RPBE": -0.26}, {"member": "none", "r²SCAN+rVV10": -1.53, "HSE06-D3(BJ)": -1.7, "rev-vdW-DF2": -1.24, "RPBE": -0.64}, {"member": "strained by +1.5% in its plane", "r²SCAN+rVV10": -1.56, "HSE06-D3(BJ)": -1.71, "rev-vdW-DF2": -1.27, "RPBE": -0.69}], "agreement": {"margin": 0.03, "all methods but RPBE": {"on_each_member's_sign": {"agree": 4, "disagree": 0}, "on_each_pair's_order": {"agree": 3, "disagree": 0, "too_close_to_tell": 3}}, "all methods": {"on_each_member's_sign": {"agree": 4, "disagree": 0}, "on_each_pair's_order": {"agree": 3, "disagree": 0, "too_close_to_tell": 3}}, "HSE06-D3(BJ) against r²SCAN+rVV10": {"on_each_member's_sign": {"agree": 4, "disagree": 0}, "on_each_pair's_order": {"agree": 3, "disagree": 0, "too_close_to_tell": 3}, "mean_difference": -0.16, "mean_absolute_difference_as_percent_of_the_mean_size": 11.0, "mean_absolute_difference_in_changes_between_members_as_percent_of_their_mean_size": 13.2}, "rev-vdW-DF2 against r²SCAN+rVV10": {"on_each_member's_sign": {"agree": 4, "disagree": 0}, "on_each_pair's_order": {"agree": 4, "disagree": 0, "too_close_to_tell": 2}, "mean_difference": 0.278, "mean_absolute_difference_as_percent_of_the_mean_size": 19.1, "mean_absolute_difference_in_changes_between_members_as_percent_of_their_mean_size": 19.8}, "RPBE against r²SCAN+rVV10": {"on_each_member's_sign": {"agree": 4, "disagree": 0}, "on_each_pair's_order": {"agree": 4, "disagree": 0, "too_close_to_tell": 2}, "mean_difference": 0.91, "mean_absolute_difference_as_percent_of_the_mean_size": 62.5, "mean_absolute_difference_in_changes_between_members_as_percent_of_their_mean_size": 26.4}}}]}